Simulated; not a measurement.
{"formula": "Cs3GeS3", "space_group": "C2/m", "property": "electric field gradients and quadrupole couplings", "method": {"name": "r²SCAN+rVV10", "program": "dft", "known_error": "In our tests on 74 crystals, 83 quadrupole couplings of various elements lay typically 10% from the measured ones, and within 25% four times in five, though small ones can be far off."}, "notes": ["The gradients are for atoms at rest. Vzz is the tensor's principal value of largest size. A coupling is the size of eQVzz/h, for the isotope's tabulated quadrupole moment Q (Stone, IAEA, INDC(NDS)-0833, 2021). A site's number counts its element's sites in the structure's order.", "The remaining notes are on the crystal's structure and ground state.", "The gap in r²SCAN+rVV10 is typically 20 to 30% too narrow, by our tests."], "caution": "Some of these results are doubtful; see the notes after them.", "structure": {"cell": {"a": 9.297, "b": 13.326, "c": 8.602, "beta": 115.08}, "sites": [["Cs", "4e", 0.25, 0.25, 0], ["Cs", "4h", 0, 0.1711, 0.5], ["Cs", "4i", 0.2721, 0, 0.3145], ["Ge", "4i", 0.3881, 0, 0.8507], ["S", "4i", 0.1509, 0, 0.8603], ["S", "8j", 0.0919, 0.363, 0.2893]], "relaxed_in": "r²SCAN+rVV10", "starting_structure": "a guess, made by putting other elements into another crystal's structure, and relaxing or resizing it with learned potentials"}, "values": {"sites": {"Cs1": {"Vzz_1e21_V_per_m2": -11.6, "asymmetry": 0.98, "isotope": "133Cs", "quadrupole_coupling_size_MHz": 0.961, "highest_NQR_line_MHz": 0.185}, "Cs2": {"Vzz_1e21_V_per_m2": -7.74, "asymmetry": 0.53, "isotope": "133Cs", "quadrupole_coupling_size_MHz": 0.642, "highest_NQR_line_MHz": 0.134}, "Cs3": {"Vzz_1e21_V_per_m2": 8.75, "asymmetry": 0.67, "isotope": "133Cs", "quadrupole_coupling_size_MHz": 0.725, "highest_NQR_line_MHz": 0.148}, "Ge": {"Vzz_1e21_V_per_m2": -3.13, "asymmetry": 0.02, "isotope": "73Ge", "quadrupole_coupling_size_MHz": 14.9, "highest_NQR_line_MHz": 2.48}, "S1": {"Vzz_1e21_V_per_m2": 14.8, "asymmetry": 0.07, "Vzz_axis": "along a (towards a neighbouring Ge)", "isotope": "33S", "quadrupole_coupling_size_MHz": 24.8, "highest_NQR_line_MHz": 12.4}, "S2": {"Vzz_1e21_V_per_m2": 14.3, "asymmetry": 0.08, "Vzz_axis": "towards a neighbouring Ge", "isotope": "33S", "quadrupole_coupling_size_MHz": 24.0, "highest_NQR_line_MHz": 12.0}}}, "ground_state": {"method": "r²SCAN+rVV10", "program": "dft", "energy_above_hull_meV_per_atom": 0, "magnetic_order": "none"}, "notes_on_the_results": {"notes": ["By Löwdin's projections, S1's p orbital along the axis of Vzz holds 1.30 electrons, and the two across it 1.69 each on average; S2's p orbital along the axis of Vzz holds 1.31 electrons, and the two across it 1.69 each on average. These counts move charge from anions to cations, so they compare only between sites with like neighbours, and to about 0.03 electron. In our tests such counts followed large changes of a gradient, but not always those of about 10%.", "Where the asymmetry is near 1, Vzz's sign and axis say little."]}, "run_times": {"this_property": ["r²SCAN+rVV10 single point with electric field gradients (14 atoms, 84 k-points): 16 s on 16 vCPUs (Intel Xeon).", "r²SCAN+rVV10 single point (14 atoms, 84 k-points): 20 s on 16 vCPUs (Intel Xeon).", "Together these used 9.6 vCPU-minutes."]}}